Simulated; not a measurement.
{"formula": "C6H9N3S", "space_group": "P-1", "property": "effective masses", "method": {"name": "r²SCAN+rVV10 without spin–orbit coupling or phonons, as the bare bands' conductivity masses, averaged over each edge's carriers at 300 K", "program": "The DFT code and BoltzTraP2 26.3.1"}, "notes": ["A carrier's mass is the harmonic mean over directions.", "The distance to the next band is the least at one k-point, among the states within 0.1 eV of the edge.", "A density-of-states mass gives the effective density of states at 300 K, and can lie under the conductivity mass where a band isn't parabolic.", "Values are capped at 50 mₑ. A heavier mass is only rough, and the interpolation's noise can make it far too light.", "Coordinates of k are in the reciprocal axes of the conventional cell.", "The remaining notes are on the crystal's structure and ground state.", "In a crystal of molecules, the gap in r²SCAN+rVV10 was typically 35 to 45% narrower than by G₀W₀ in our tests."], "structure": {"cell": {"a": 8.358, "b": 9.152, "c": 10.563, "alpha": 66.73, "beta": 73.53, "gamma": 76.2}, "sites": [["C", "2i", 0.0701, 0.3691, 0.3387], ["C", "2i", 0.0743, 0.2417, 0.9742], ["C", "2i", 0.0899, 0.7064, 0.0388], ["C", "2i", 0.0998, 0.6361, 0.6167], ["C", "2i", 0.1442, 0.2295, 0.3052], ["C", "2i", 0.1456, 0.144, 0.8914], ["C", "2i", 0.2178, 0.6064, 0.9659], ["C", "2i", 0.2317, 0.5099, 0.5804], ["C", "2i", 0.2526, 0.7563, 0.1831], ["C", "2i", 0.2678, 0.8477, 0.5869], ["C", "2i", 0.3211, 0.0599, 0.8718], ["C", "2i", 0.3259, 0.1851, 0.2486], ["H", "2i", 0.1349, 0.4631, 0.3288], ["H", "2i", 0.1343, 0.2689, 0.0384], ["H", "2i", 0.1292, 0.9327, 0.267], ["H", "2i", 0.1395, 1.0169, 0.6767], ["H", "2i", 0.159, 0.582, 0.8977], ["H", "2i", 0.1698, 0.4078, 0.6011], ["H", "2i", 0.2666, 0.4931, 0.0394], ["H", "2i", 0.2988, 0.5495, 0.4704], ["H", "2i", 0.3236, 0.8332, 0.3102], ["H", "2i", 0.3276, 0.6663, 0.9022], ["H", "2i", 0.3273, 0.4702, 0.644], ["H", "2i", 0.3275, 0.9492, 0.8539], ["H", "2i", 0.3455, 0.161, 0.1515], ["H", "2i", 0.3491, 0.0379, 0.5864], ["H", "2i", 0.3723, 0.0317, 0.9643], ["H", "2i", 0.3945, 0.2827, 0.2269], ["H", "2i", 0.3808, 0.0771, 0.3244], ["H", "2i", 0.4022, 0.1373, 0.7818], ["N", "2i", 0.0289, 0.1396, 0.3283], ["N", "2i", 0.0342, 0.1356, 0.828], ["N", "2i", 0.1117, 0.7719, 0.1297], ["N", "2i", 0.1219, 0.7791, 0.6224], ["N", "2i", 0.234, 0.8517, 0.2555], ["N", "2i", 0.249, 0.9765, 0.6202], ["S", "2i", 0.4279, 0.6281, 0.1606], ["S", "2i", 0.4541, 0.7724, 0.5064]], "relaxed_in": "r²SCAN+rVV10", "starting_structure": "a measured one from the Crystallography Open Database"}, "values": {"electron_mass_mₑ": 3.5, "electron_masses_by_direction_mₑ": {"at 3° from [1−10]": 1.7, "at 8° from [110]": 4.3, "at 2° from the normal to the ab plane": 31}, "electron_density_of_states_mass_mₑ": 4.6, "effective_density_of_conduction_states_at_300_K_per_cm3": 2.5e+20, "conduction_bottom_at": "zone-boundary point k = (0, 0.5, 0.5)", "distance_to_the_next_conduction_band_eV": 0.05, "hole_mass_mₑ": "over 50", "hole_masses_by_direction_mₑ": {"at 8° from c": "over 50", "at 5° from the normal to the ac plane": "over 50", "at 9° from the normal to the bc plane": "over 50"}, "hole_density_of_states_mass_mₑ": 20, "effective_density_of_valence_states_at_300_K_per_cm3": 2.3e+21, "valence_top_at": "zone-boundary point k = (0.5, 0.5, 0)", "distance_to_the_next_valence_band_eV": 0.0}, "ground_state": {"method": "r²SCAN+rVV10", "program": "dft", "energy_above_hull_meV_per_atom": 179, "magnetic_order": "none"}, "notes_on_the_results": {"notes": ["Holes, whose edge lies at the zone-boundary point k = (0.5, 0.5, 0): 53 mₑ at 8° from c, 170 at 5° from the normal to the ac plane and 200 at 9° from the normal to the bc plane, with a harmonic mean of 100. Their density-of-states mass, with all bands and valleys, is 20.4 mₑ. At the edge's own wavevector, the next band lies 0.05 eV lower. Among the states within 0.1 eV of the edge, that vertical distance falls to zero.", "The remaining notes are on the crystal's structure and ground state.", "Its volume ends 6% smaller than in the measured structure from which it began. The calculation leaves out thermal and zero-point expansion."], "on_the_method": {"known_error": "We have no test on crystals of molecules or on bands as narrow as its electrons' and holes', whose masses depend strongly on the functional, and whose real carriers often hop as small polarons."}}, "run_times": {"this_property": ["r²SCAN+rVV10 single point with band energies, 5 runs (76 atoms, 18 k-points): from 14 s (bands at 2 k-points) to 68 s (bands at 320 k-points) on 16 vCPUs, summing to 3.2 min.", "BoltzTraP2, band interpolation and Boltzmann transport (76 atoms, 10 bands, 313 irreducible k-points): 3 s on 4 vCPUs (AMD EPYC).", "Together these used 52 vCPU-minutes."]}}